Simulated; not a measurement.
{"formula": "BaCuO2", "space_group": "C2/m", "property": "Bader charges", "method": {"name": "r²SCAN+U (U = 3 eV on Cu), with Bader's analysis of the density", "program": "our DFT code", "known_error": "In our tests on over 100 crystals, our DFT code's and VASP's mean charges of an element differed by 0.01 e in the median, and by about 0.3 e at most, in perchlorates, where our DFT code's match a calculation with all the electrons."}, "notes": ["A Bader charge is not an oxidation state: in a salt it's usually smaller, and in an alloy it also counts how the atoms share the space.", "Our own script averages the atoms' charges, and gives any maximum of the density on a bond between two like atoms of a non-metal or metalloid to those atoms.", "The remaining notes are on the crystal's structure and ground state.", "In our tests on ten oxides and oxychlorides of divalent Cu, the gap in r²SCAN with a U missed measured ones by 0.4 eV on average, and was from 1.0 too narrow to 0.4 too wide.", "r²SCAN+U can choose the wrong magnetic order, or give one to a crystal that really has none.", "With a U, an order of the d orbitals can distort a crystal far more than it really does."], "structure": {"cell": {"a": 7.306, "b": 4.106, "c": 6.419, "beta": 113.91}, "sites": [["Ba", "2a", 0, 0, 0], ["Cu", "2d", 0, 0.5, 0.5], ["O", "4i", 0.4073, 0, 0.2056]], "relaxed_in": "r²SCAN+U (U = 3 eV on Cu)", "starting_structure": "a calculated one from the Alexandria database"}, "values": {"mean_charges_e": {"Ba": 1.61, "Cu": 0.75, "O": -1.18}, "mean_basin_volumes_Å3": {"Ba": 26.0, "Cu": 24.8, "O": 18.6}}, "ground_state": {"method": "r²SCAN+U", "program": "our DFT code", "energy_above_hull_meV_per_atom": 214, "magnetic_order": "antiferromagnetic"}, "notes_on_the_results": {"notes": ["The remaining notes are on the crystal's structure and ground state.", "The crystal's relaxation began in space group R-3m with 4 atoms in the primitive cell, and didn't keep that symmetry.", "The crystal lies 214 meV per atom above another structure of this formula, one from the Materials Project in space group Cmcm."]}, "run_times": {"this_property": ["Our DFT code, r²SCAN+U single point with Bader charges (8 atoms, 1,280 k-points, spin-polarised): 88 s on 16 vCPUs (AMD EPYC)."]}}